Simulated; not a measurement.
{"formula": "Sr2Nb5O9", "space_group": "P4/mmm", "property": "optical response and colour of a metal", "method": {"name": "r²SCAN", "program": "dft", "known_error": "In our tests on 21 metals, its reflectance near 633 nm missed the measured one by 4 percentage points in the median, but by 19 to 28 in copper, TiN and AuAl₂, and in an earlier test by 38 in VN."}, "notes": ["The spectrum is that of independent particles, without local fields or spin–orbit coupling. The free electrons' damping isn't calculated, but taken as 0.1 eV. The transitions between bands are smeared by 0.1 eV, and their lifetimes, which would smooth peaks and dips, are left out.", "A reflectance is a flat surface's at normal incidence, and the colour is that of its mirror reflection in daylight. They and ε are means over polarisations. The film is free-standing and has that mean ε, and the sunlight is AM1.5G. The sphere is far smaller than the wavelength, and a value for a range is a mean over photon energy. The dip is the lowest clear local minimum from 390 to 750 nm, and its place is only rough.", "Correlation, which makes the electrons of a narrow d band heavier, is left out, so the real plasma energies are probably lower.", "The lowest plasmon is taken as the first energy at which ε₁ rises through zero with an ε₂ under 2, or under 5 if that zero is sharp. The strongest peak of energy loss can lie far higher. Over 8 eV ε₁ often grazes zero, so the plasmon can be many eV wide, and another zero could have counted. Its energy hasn't been tested against measurement."], "structure": {"cell": {"a": 4.15, "c": 12.037}, "sites": [["Sr", "2g", 0, 0, 0.1696], ["Nb", "1c", 0.5, 0.5, 0], ["Nb", "2e", 0, 0.5, 0.5], ["Nb", "2h", 0.5, 0.5, 0.3353], ["O", "1b", 0, 0, 0.5], ["O", "2f", 0, 0.5, 0], ["O", "2h", 0.5, 0.5, 0.1612], ["O", "4i", 0, 0.5, 0.3226]], "relaxed_in": "r²SCAN", "starting_structure": "a measured one from the Crystallography Open Database"}, "values": {"unscreened_plasma_energy_of_free_electrons_eV": 3.09, "least_unscreened_plasma_energy_over_polarisations_eV": 1.33, "polarisation_of_plasmon_and_onset": "across c", "lowest_plasmon_eV": 13.32, "interband_onset_eV": 0.53, "reflectance_percent": {"450 nm": 25, "550 nm": 36, "633 nm": 32, "650 nm": 31}, "permittivity_at_633_nm": {"ε1": 3.3, "ε2": 7.5}, "dip_in_reflectance": {"wavelength_nm": 430, "reflectance_percent": 23}, "interband_ε2": {"0.5 eV": 1.6, "0.75 eV": 8.3, "1 eV": 13, "1.25 eV": 12, "1.5 eV": 12, "2 eV": 7.5, "3 eV": 5.6, "5 eV": 4.2}, "colour_CIELAB": {"L*": 65, "a*": -7, "b*": 13, "C*": 15}, "sunlight_absorbed_by_an_opaque_piece_percent": 61, "daylight_through_a_10_nm_film_percent": 50, "width_of_hyperbolic_range_eV": 0.48, "absorption_of_a_small_sphere_in_water_um2_per_um3": {"400 to 700 nm": 20, "700 to 1350 nm": 9.4}, "mean_interband_ε2_from_800_to_2500_nm": 10}, "ground_state": {"method": "r²SCAN", "program": "dft", "energy_above_hull_meV_per_atom": 17, "magnetic_order": "none"}, "notes_on_the_results": {"notes": ["The free electrons' plasma energy is 3.09 eV (3.7 across c and 1.3 along c). The plasmon is given for light polarised across c, where the crystal conducts best. That polarisation's ε₁ first rises through zero at 0.90 eV, but with an ε₂ of 5.0 that is too damped to count as a plasmon. The lowest zero that is sharp, or has little loss, is the plasmon at 13.32 eV. By axis, the lowest plasmons are: none under 8 eV (a zero at 0.90 eV is too damped) across c and 7.08 eV (a zero at 0.26 eV is too damped) along c.", "Up to 8 eV, the mean ε₂ of the transitions between bands has local peaks of 13 at 1.1 eV, 6.7 at 3.1 eV and 7.0 at 5.6 eV. For light polarised across c, the ε₂ of the transitions between bands first reaches 1 at 0.53 eV. A clear window, in which it stays under 1 just above the plasmon, is looked for only where the plasmon lies under 5 eV.", "At 633 nm, by axis, ε is 2.5 + 8.9i across c and 4.9 + 4.6i along c. Depending on the polarisation, it reflects 36% across c and 23% along c, a contrast of 13 points.", "Between 0.5 and 5 eV, a small sphere of it in water absorbs with its most prominent peak at 3.52 eV, where its cross-section for each volume is 34 μm² per μm³ and ε is 0.72 + 4.6i for the polarisation that absorbs most. The sphere's plasmon needs ε₁ near −3.5 and a small ε₂.", "From 0.31 eV to 0.79 eV the crystal is hyperbolic: ε₁ is negative for one polarisation and positive for another, and in both larger in size than ε₂. The loss matters least at 0.47 eV, where ε is −44 + 13i across c and 19 + 4.3i along c. Its lower end is set by the positive ε₁, where ε is 6.1 + 7.2i along c. Its upper end is set by the negative ε₁, where ε is −5.1 + 5.1i across c."]}, "run_times": {"this_property": ["r²SCAN single point with independent-particle optics (16 atoms, 288 k-points, 101 empty bands): 43 min on 4 vCPUs (AMD EPYC)."]}}